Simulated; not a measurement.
{"film": "amorphous Ga₂O₃", "defect": "one added H", "method": "Plane-wave PAW DFT in VASP 6.6.1, with the potentials In_d, Ga_d_GW, Zn, O and H, at 450 eV, in a periodic amorphous cell of about 72 metal atoms, made self-consistent at the one k-point (¼, ¼, ¼). Each run begins with a rough one in PBEsol, which in a charged cell gives a BRMIX warning, as it starts from neutral atoms. Every run is a single point at a structure that r²SCAN relaxed in our DFT code, in a cell that a learned potential had quenched. A defect's structure is a minimum from a search about one site. It needn't be the lowest there, nor its charge the stable one. The cell has one defect for about 100 O, and a uniform background cancels any charge. Its O are matched to the perfect film's by the least movement, which also names any vacant site, and a distance from the defect is from the nearest of that site and its H. r²SCAN and LAK are meta-GGAs, and HSE06 is a screened hybrid. A quadrupole coupling, as NMR sees it, is C_Q = eQV_zz/h, where V_zz is the largest principal value in size of the electric field gradient at the nucleus, with the atoms at rest and no spin. η is that tensor's asymmetry, from 0 to 1, and near 1 the sign of C_Q means little. Q is 2.85783 for ²H, −25.58 for ¹⁷O, 772 for ¹¹⁵In, 107 for ⁷¹Ga and 122 for ⁶⁷Zn, in mb (Pyykkö, Mol. Phys. 116, 1328, 2018), the last good to 8%. The cores are frozen, so their polarisation is left out. The atoms described are any H, any hydroxyl's O, the nearest metal to any H on metal and, where electrons are trapped, the nearby metal or pair of metals whose spheres gain most s electrons in r²SCAN. Beside an H, those must also match the metals that hold the electrons in our DFT code. If that leaves no O or no metal, the most changed one is added, which is that within 4 Å whose 1s level the defect moves most, up or down. In, Ga and Zn count as bonded to O within 2.65, 2.35 and 2.5 Å, and to H within 2.45, 2.2 and 2.25, and H to O within 1.3.", "film's_making": "The film is modelled by 8 cubic, periodic and stoichiometric cells of 180 atoms, with no surface and no hydrogen of their own. A learned potential cooled each from a melt, at 10 K/ps from 1,900 to 700 K, at no pressure. r²SCAN relaxed the cells to zero pressure, though a cube keeps a shear stress of about 1 GPa, and aged them: it put a vacancy (neutral, and +2) or a proton at each O, or a hydride beside each metal atom, relaxed, undid that and relaxed again, and kept any form that was over 0.04 eV lower with no O–O or metal–metal bond. A wider search can still find lower ones. A sputtered or ALD film isn't made so, and its structure may differ.", "known_errors": "Against PySCF's r²SCAN with all electrons in 11 small molecules, the gradients at In, Ga and Zn were on average 10 to 12% too small with the usual potentials, and 2 to 4% with semicore ones, which free the next s and p shells. With either they were about 4% too small at O, and 3% too large at H. In four cells of amorphous InGaZnO₄, semicore potentials raised In's by 10%, Ga's by 9% and Zn's by 4%. No value here is corrected for that. In five defects' cells with the usual potentials, a cutoff of 600 eV or four k-points moved an element's in r²SCAN by under 1% on average. No larger cell was tried, and no second code has repeated a film.", "lab_check": "Against seven measured couplings of Zn, Ga and O in crystalline oxides and hydroxides, r²SCAN's median miss was 20%, which misses our bar of 15%, LAK's 20% and HSE06's 18%. r²SCAN's were 20 to 26% too small at three Ga, 43% at the one Zn, and up to 17% too large at three O. With semicore potentials, which we tried afterwards, its median miss was 18%. We found none at In or H, or in a film.", "series": "Quadrupole couplings: added H atoms in amorphous Ga₂O₃", "cell": {"name": "cell 2, site 148", "atoms_with_no_defect": "Ga72 O108", "side_Å": 12.88, "film's_density_g/cm³": 5.26}, "charge": "+1", "hydrogen_is": "a hydroxyl", "atoms_within_4_Å_of_the_defect_or_described_below,_by_their_numbers_in_this_cell,_xyz_in_Å": "H 180: 0.00 0.00 0.00; O 151: -0.65 0.08 -0.71; O 109: 0.79 -2.18 -0.20; Ga 49: -0.17 1.60 -1.74; O 95: -0.06 -0.85 2.40; Ga 19: -2.59 -0.17 0.18; Ga 20: -0.83 -2.22 -1.18; O 124: -2.05 0.96 1.50; O 160: 1.42 2.10 -1.05; O 148: -2.26 -1.98 -0.02; Ga 24: 0.66 -2.52 1.67; O 104: 1.79 1.47 2.18; O 94: 2.49 -0.35 -1.95; Ga 26: 3.06 1.11 -0.81; Ga 62: 1.49 -0.10 3.05; Ga 68: 2.45 -2.03 -1.22; Ga 0: -1.58 -0.05 3.04; O 143: -3.15 0.33 -1.58; O 93: -1.39 -1.70 -2.86; O 130: -1.56 2.85 -1.68; O 89: 2.31 -1.66 2.37; Ga 52: 0.44 2.70 2.58; O 88: -0.68 1.19 -3.52; O 87: 3.79 0.33 0.79", "about_this_form": ["The film doesn't go back once this defect is undone, so its changes include a lasting rearrangement."], "nuclei": [{"nucleus": "²H of atom 180", "is": "a hydroxyl's H", "neighbours_(and_how_many_O_each_metal_has)": "nearest O at 0.970 and 2.32 Å; its O has Ga at 1.90 Å (4 O), Ga at 2.15 Å (5 O)", "C_Q_MHz": {"r²SCAN": 0.287, "LAK": 0.287, "HSE06": 0.288}, "η": {"r²SCAN": 0.07, "LAK": 0.07, "HSE06": 0.07}}, {"nucleus": "¹⁷O of atom 151", "is": "a hydroxyl's O", "neighbours_(and_how_many_O_each_metal_has)": "Ga at 1.90 Å (4 O), Ga at 2.15 Å (5 O); H at 0.970 Å", "from_the_defect_Å": 0.97, "in_the_perfect_film": "Ga at 1.83 Å (4 O), Ga at 1.90 Å (5 O), Ga at 1.99 Å (5 O)", "moved_from_there_Å": 0.2, "in_the_perfect_film_in_r²SCAN": {"C_Q_MHz": 5.65, "η": 0.59}, "C_Q_MHz": {"r²SCAN": -6.15, "LAK": -6.39, "HSE06": -6.15}, "η": {"r²SCAN": 0.9, "LAK": 0.82, "HSE06": 0.93}}, {"nucleus": "⁷¹Ga of atom 49", "is": "the most changed metal within 4 Å", "neighbours": "O at 1.80, 1.87, 1.89 and 1.90 Å; nearest metal Ga at 2.94 Å", "from_the_defect_Å": 2.37, "in_the_perfect_film": "O at 1.81, 1.83, 1.89 and 1.93 Å; nearest metal Ga at 2.98 Å", "moved_from_there_Å": 0.14, "in_the_perfect_film_in_r²SCAN": {"C_Q_MHz": 22.4, "η": 0.61}, "C_Q_MHz": {"r²SCAN": -23.5, "LAK": -23.6, "HSE06": -24.5}, "η": {"r²SCAN": 0.28, "LAK": 0.28, "HSE06": 0.29}}], "other_atoms_within_4_Å": {"columns": "the atom (and its neighbours), its distance from the defect in Å, C_Q in MHz in the perfect film in r²SCAN, the same here in r²SCAN, LAK and HSE06, and η here in r²SCAN", "rows": ["O 109 (Ga3) 2.32 5.96 5.73 5.41 5.91 0.12", "O 95 (Ga3) 2.55 5.81 5.11 4.71 5.34 0.40", "Ga 19 (5 O) 2.60 -16.5 -21.1 -21.3 -21.8 0.44", "Ga 20 (4 O, was 5 O) 2.65 20.0 -18.1 -18.3 -18.8 0.82", "O 124 (Ga3) 2.72 5.90 5.78 5.38 5.97 0.13", "O 160 (Ga3) 2.74 4.99 4.84 4.50 5.03 0.82", "O 148 (Ga3) 3.01 3.98 5.06 4.70 5.30 0.15", "Ga 24 (5 O) 3.10 -15.4 -16.0 -16.1 -16.6 0.40", "O 104 (Ga3) 3.17 5.33 5.06 4.67 5.26 0.07", "O 94 (Ga3) 3.18 5.08 5.18 4.84 5.38 0.45", "Ga 26 (5 O) 3.35 6.7 -7.1 -7.2 -7.4 0.44", "Ga 62 (4 O) 3.39 26.8 27.3 27.3 28.2 0.22", "Ga 68 (4 O) 3.41 23.0 24.2 24.3 24.9 0.64", "Ga 0 (5 O) 3.43 12.3 -13.5 -13.6 -14.0 0.70", "O 143 (Ga4) 3.54 -1.97 -1.71 -1.62 -1.77 0.59", "O 93 (Ga3, was Ga4) 3.61 2.99 5.72 5.28 5.95 0.44", "O 130 (Ga3) 3.66 5.62 5.73 5.43 5.85 0.09", "O 89 (Ga4) 3.70 -0.74 -0.71 -0.66 -0.74 0.08", "Ga 52 (4 O) 3.76 37.2 37.3 37.3 38.5 0.43", "O 88 (Ga3) 3.77 5.79 5.90 5.63 6.01 0.39", "O 87 (Ga3) 3.88 5.43 5.36 4.96 5.58 0.68"]}, "run_times": ["r²SCAN ground state, with core levels and field gradients, in VASP, 2 runs (180 to 181 atoms): 594 to 740 s each on 16 vCPUs (AMD EPYC).", "LAK ground state, with core levels and field gradients, in VASP (181 atoms): 752 s on 16 vCPUs (Intel Xeon).", "HSE06 ground state, with core levels and field gradients, in VASP (181 atoms): 2,585 s on 16 vCPUs (Intel Xeon)."]}